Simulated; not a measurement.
{"formula": "Lu2Ni3Si5", "space_group": "Ibam", "property": "optical response and colour of a metal", "method": {"name": "r²SCAN", "program": "dft", "known_error": "In our tests on 21 metals, its reflectance near 633 nm missed the measured one by 4 percentage points in the median, but by 19 to 28 in copper, TiN and AuAl₂, and in an earlier test by 38 in VN."}, "notes": ["The spectrum is that of independent particles, without local fields or spin–orbit coupling. The free electrons' damping isn't calculated, but taken as 0.1 eV. The transitions between bands are smeared by 0.1 eV, and their lifetimes, which would smooth peaks and dips, are left out.", "A reflectance is a flat surface's at normal incidence, and the colour is that of its mirror reflection in daylight. They and ε are means over polarisations. The film is free-standing and has that mean ε, and the sunlight is AM1.5G. The sphere is far smaller than the wavelength, and a value for a range is a mean over photon energy.", "The lowest plasmon is taken as the first energy at which ε₁ rises through zero with an ε₂ under 2, or under 5 if that zero is sharp. The strongest peak of energy loss can lie far higher. Over 8 eV ε₁ often grazes zero, so the plasmon can be many eV wide, and another zero could have counted. Its energy hasn't been tested against measurement."], "values": {"unscreened_plasma_energy_of_free_electrons_eV": 3.42, "least_unscreened_plasma_energy_over_polarisations_eV": 2.83, "polarisation_of_plasmon_and_onset": "along c", "lowest_plasmon_eV": 18.44, "interband_onset_eV": null, "reflectance_percent": {"450 nm": 49, "550 nm": 48, "633 nm": 48, "650 nm": 49}, "permittivity_at_633_nm": {"ε1": 4.0, "ε2": 18}, "interband_ε2": {"0.5 eV": 60, "0.75 eV": 46, "1 eV": 36, "1.25 eV": 27, "1.5 eV": 21, "2 eV": 17, "3 eV": 16, "5 eV": 11}, "colour_CIELAB": {"L*": 75, "a*": 1, "b*": 0, "C*": 1}, "sunlight_absorbed_by_an_opaque_piece_percent": 45, "daylight_through_a_10_nm_film_percent": 25, "width_of_hyperbolic_range_eV": 0.0, "absorption_of_a_small_sphere_in_water_um2_per_um3": {"400 to 700 nm": 13, "700 to 1350 nm": 5.8}, "mean_interband_ε2_from_800_to_2500_nm": 36}, "structure": {"cell": {"a": 9.505, "b": 10.862, "c": 5.561}, "sites": [["Lu", "8j", 0.2351, 0.3683, 0], ["Ni", "4a", 0, 0, 0.25], ["Ni", "8j", 0.1146, 0.6344, 0], ["Si", "4b", 0.5, 0, 0.25], ["Si", "8g", 0, 0.234, 0.25], ["Si", "8j", 0.1533, 0.1068, 0]], "relaxed_in": "r²SCAN", "starting_structure": "a calculated one from the Materials Project"}, "ground_state": {"method": "r²SCAN", "program": "dft", "energy_above_hull_meV_per_atom": 0, "magnetic_order": "none"}, "notes_on_the_results": {"notes": ["The free electrons' plasma energy is 3.42 eV (2.8 along a, 3.6 along b and 3.8 along c). The plasmon is given for light polarised along c, where the crystal conducts best. That polarisation's ε₁ first rises through zero at 1.61 eV, but with an ε₂ of 18 that is too damped to count as a plasmon. The lowest zero that is sharp, or has little loss, is the plasmon at 18.44 eV.", "For light polarised along c, the ε₂ of the transitions between bands is already over 1 at 0.3 eV, the lowest energy that is looked at, so no onset is given. A clear window, in which it stays under 1 just above the plasmon, is looked for only where the plasmon lies under 5 eV.", "The absorption of a small sphere of it in water has no strong, clear peak between 0.5 and 5 eV, but rises to 44 μm² per μm³ by 5 eV. The sphere's plasmon needs ε₁ near −3.5 and a small ε₂.", "From 3.20 eV to 4.30 eV, ε₁ is negative for one polarisation and positive for another, and that is the widest of several such stretches. But to count as hyperbolic it has to be larger in size than ε₂ in both, and no such range is 0.05 eV wide. Within that stretch it comes nearest at 3.47 eV, where ε is 0.90 + 14i along a, 1.5 + 16i along b and −1.4 + 15i along c."]}, "run_times": {"this_property": ["r²SCAN single point with independent-particle optics (20 atoms, 256 k-points, 128-point k-mesh for the optics, 264 bands, k·p interpolation between the k-points): 1.8 min on 16 vCPUs (AMD EPYC)."]}}